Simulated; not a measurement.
{"formula": "SnON", "space_group": "C2/m", "property": "effective masses", "method": {"name": "r²SCAN+rVV10 without spin–orbit coupling or phonons, as the bare bands' conductivity masses, averaged over each edge's carriers at 300 K", "program": "The DFT code and BoltzTraP2 26.3.1", "known_error": "In our tests against HSE06 with spin–orbit coupling, r²SCAN's mean masses were 8% off for the electrons of 12 semiconductors and 13% off for the holes of nine, which were mostly too light."}, "notes": ["The layers lie in the ab plane.", "A carrier's mass is the harmonic mean over directions.", "The distance to the next band is the least at one k-point, among the states within 0.1 eV of the edge.", "Coordinates of k are in the reciprocal axes of the conventional cell.", "The remaining notes are on the crystal's structure and ground state.", "The gap in r²SCAN+rVV10 is typically 20 to 30% too narrow, by our tests."], "caution": "The crystal's structure or ground state is in some doubt; see the notes after the results.", "structure": {"cell": {"a": 5.148, "b": 4.528, "c": 9.76, "beta": 100.51}, "sites": [["Sn", "4i", 0.3683, 0, 0.1439], ["O", "4i", 0.2516, 0, 0.923], ["N", "4i", 0.0489, 0, 0.5548]], "relaxed_in": "r²SCAN+rVV10", "starting_structure": "a calculated one from the Alexandria database"}, "values": {"electron_mass_mₑ": 0.8, "electron_masses_by_direction_mₑ": {"along a": 0.66, "along b": 0.73, "normal to the ab plane": 1.1}, "electron_mass_within_layers_mₑ": 0.69, "electron_density_of_states_mass_mₑ": 2.2, "effective_density_of_conduction_states_at_300_K_per_cm3": 7.9e+19, "conduction_bottom_at": "near k = (0.41, 0.41, −0.64)", "distance_to_the_next_conduction_band_eV": 0.49, "hole_mass_mₑ": 1.0, "hole_masses_by_direction_mₑ": {"along b": 0.42, "at 16° from [10−1]": 2.9, "at 19° from [101]": 3.4}, "hole_mass_within_layers_mₑ": 0.74, "hole_density_of_states_mass_mₑ": 2.4, "effective_density_of_valence_states_at_300_K_per_cm3": 9.3e+19, "valence_top_at": "near k = (0, 0.67, 0.5)", "distance_to_the_next_valence_band_eV": 0.58}, "ground_state": {"method": "r²SCAN+rVV10", "program": "dft", "energy_above_hull_meV_per_atom": 148, "magnetic_order": "none"}, "notes_on_the_results": {"notes": ["The remaining notes are on the crystal's structure and ground state.", "The crystal's relaxation moved far from the starting structure."]}, "run_times": {"this_property": ["r²SCAN+rVV10 single point with band energies, 2 runs (6 atoms, 98 k-points): 6 s (bands at 1 k-point) and 10 s (bands at 146 k-points) on 4 vCPUs (AMD EPYC).", "r²SCAN+rVV10 single point with band energies, 4 runs (6 atoms, 98 k-points): from 5 s (bands at 246 k-points) to 6 s (bands at 320 k-points) on 16 vCPUs (AMD EPYC), summing to 22 s.", "BoltzTraP2, band interpolation and Boltzmann transport (6 atoms, 4 bands, 627 irreducible k-points): 11 s on 4 vCPUs (Intel Xeon).", "Together these used 7.7 vCPU-minutes."]}}